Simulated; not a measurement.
{"formula": "Hf3SiO8", "space_group": "I-42m", "property": "point defect", "of": {"defect": "Nb on Hf's site", "site": ["Hf", "4d", 0, 0.5, 0.25]}, "method": {"name": "HSE06 supercell at one k-point, with the atoms held where r²SCAN left them after a search in PBEsol, and corrected for its size", "program": "VASP 6.6.1, with our DFT code for the band gap and the permittivities, and pydefect 0.10.1 for the correction", "known_error": "Twenty donors' levels were 0.13 eV from measured ones on average, but the eight deeper than 0.1 eV were 0.3 off and the worst 1.2."}, "notes": ["Each charge's spin was chosen in PBEsol, at a k-point that splits degenerate levels, so a higher one may be the true one. Only the nearest neighbours are listed, so longer bonds may be left out.", "The remaining notes are on the crystal's structure and ground state.", "The gap in r²SCAN is typically 20 to 30% too narrow, by our tests."], "caution": "Some of these results are doubtful; see the notes after them.", "structure": {"cell": {"a": 4.934, "c": 10.405}, "sites": [["Hf", "2a", 0, 0, 0], ["Hf", "4d", 0, 0.5, 0.25], ["Si", "2b", 0, 0, 0.5], ["O", "8i", 0.19, 0.19, 0.1614], ["O", "8i", 0.2026, 0.2026, 0.4162]], "relaxed_in": "r²SCAN", "starting_structure": "an ordered model of a disordered alloy, made by putting other elements into a structure from the Materials Project or the Crystallography Open Database and relaxing it with the learned potential PET-OMat"}, "values": {"host_band_gap_eV": 6.32, "stable_charges": [1, 0, -1, -3], "transition_levels": [{"charges": "+1/0", "above_valence_band_eV": 3.67, "below_conduction_band_eV": 2.64}, {"charges": "0/-1", "above_valence_band_eV": 4.41, "below_conduction_band_eV": 1.91}, {"charges": "-1/-3", "above_valence_band_eV": 6.02, "below_conduction_band_eV": 0.29}]}, "ground_state": {"method": "r²SCAN", "program": "our DFT code", "energy_above_hull_meV_per_atom": 58, "magnetic_order": "none"}, "notes_on_the_results": {"notes": ["Charges from +1 to −3 were calculated, in a supercell of 96 atoms whose images lie 9.9 Å apart. There, at one mean-value k-point, away from Γ, VASP relaxed 17 defect structures with PBEsol, and then, with r²SCAN, the best at each charge that the defect held. A relaxation stops, often at its first step in the second functional, once it is predicted to gain under 4 meV more in the first or 8 meV in the second, and that gain is counted. One that runs out of steps may have up to 50 meV left. The size correction (after Kumagai and Oba) uses a static permittivity of 15 to 22 by axis. Of two sites it is on the one that is lowest at a charge of +1, by 0.57 eV in PBEsol. Its other charges were started only there, and on another site its levels may differ.", "VASP then ran HSE06 on five of the defect's structures and on the perfect cell, with the atoms held. Those are the states that were stable in r²SCAN or might become so, and the hybrid hasn't tested any other charge. The valence-band top is the perfect cell's highest level, moved by r²SCAN's step from its k-point to the true top, and the gap of 6.3 eV is HSE06's by our DFT code. These values leave out spin–orbit coupling, which hardly changes the ground state's gap.", "As the Fermi level rises through the gap, the defect's charge goes from +1 to 0, then −1, then −3. (+1/0) lies 3.67 eV above the valence-band top and 2.64 eV below the conduction-band bottom. (0/−1) lies 4.41 eV above the valence-band top and 1.91 eV below the conduction-band bottom. (−1/−3) lies 6.02 eV above the valence-band top and 0.29 eV below the conduction-band bottom. It takes more than one electron at once (negative U), and there the charge −2 lies 0.11 eV higher.", "Counting from the valence-band top, the study from r²SCAN's energies, in the same gap, has (+1/0) at 3.82 eV; (0/−1) at 4.46 eV; (−1/−3) at 5.97 eV.", "At a charge of +1, it has 4 O at 1.94 Å, where Hf had 4 O at 2.02 Å. At a charge of 0, with one unpaired electron and 93% of the atoms' spin on one Nb, it has 4 O at 2.01 Å, where Hf had 4 O at 2.02 Å. At a charge of −1, with two unpaired electrons and 91% of the atoms' spin on one Nb, it has 8 O at 2.10 to 2.53 Å, where Hf had 8 O at 2.02 to 2.48 Å. At a charge of −3, it has 6 O at 2.09 to 2.37 Å, where Hf had 5 O at 2.02 to 2.48 Å, and lies 0.5 Å off the site.", "Where Nb has a partly filled d or f shell, its levels are less sure, since its structures and spins are r²SCAN's, and a hybrid too can misplace such a shell. That near the conduction-band bottom, and at so high a charge, (−1/−3) may not lie in the gap at all, given the error of the correction for the cell's size.", "In the study in r²SCAN, the last electron at a charge of −3 is bound hardly more deeply, if at all, than one that traps itself in the perfect crystal, which gains 0.60 eV with its self-interaction avoided. So it may belong or pass to the host, and that charge may not be stable. HSE06 often makes so wide a gap too narrow, by a few tenths of an eV or, in the widest, by over 2 eV, so levels may lie further from one edge or both than is given, and one just inside the true gap may be missed."]}, "run_times": {"this_property": ["Our DFT code, HSE06 single point with band energies (12 atoms, 75 k-points, bands at 5 k-points): 48 s on 16 vCPUs (AMD EPYC).", "Our DFT code, r²SCAN single point with band energies (12 atoms, 147 k-points, bands at 4 k-points): 10 s on 4 vCPUs (AMD EPYC).", "Our DFT code, r²SCAN DFPT Γ-point phonons, permittivity and Born charges with their ground state (12 atoms, 75 k-points, further k-points of its own for the field's response): 17 s on 16 vCPUs (AMD EPYC).", "pydefect, finite-size charge corrections, 23 runs: 2 to 3 s each on 4 vCPUs, summing to 56 s.", "Its runs, timed or not, include those on the perfect crystal, and the semilocal search for the defect's structures."]}}